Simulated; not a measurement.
{"formula": "C15H15FN2O2", "space_group": "P-1", "property": "effective masses", "method": {"name": "r²SCAN+rVV10 without spin–orbit coupling or phonons, as the bare bands' conductivity masses, averaged over each edge's carriers at 300 K", "program": "The DFT code and BoltzTraP2 26.3.1"}, "notes": ["A carrier's mass is the harmonic mean over directions.", "The distance to the next band is the least at one k-point, among the states within 0.1 eV of the edge.", "A density-of-states mass gives the effective density of states at 300 K, and can lie under the conductivity mass where a band isn't parabolic.", "Values are capped at 50 mₑ. A heavier mass is only rough, and the interpolation's noise can make it far too light.", "Coordinates of k are in the reciprocal axes of the conventional cell.", "The remaining notes are on the crystal's structure and ground state.", "In a crystal of molecules, the gap in r²SCAN+rVV10 was typically 35 to 45% narrower than by G₀W₀ in our tests."], "structure": {"cell": {"a": 6.904, "b": 8.38, "c": 11.544, "alpha": 91.02, "beta": 109.09, "gamma": 92.37}, "sites": [["C", "2i", 0.0183, 0.1807, 0.3381], ["C", "2i", 0.0485, 0.0464, 0.259], ["C", "2i", 0.0879, 0.0897, 0.7171], ["C", "2i", 0.1467, 0.2308, 0.8058], ["C", "2i", 0.1416, 0.3267, 0.3701], ["C", "2i", 0.1568, 0.845, 0.6323], ["C", "2i", 0.1539, 0.2234, 0.9278], ["C", "2i", 0.1913, 0.378, 0.7628], ["C", "2i", 0.202, 0.3588, 0.0053], ["C", "2i", 0.2424, 0.514, 0.839], ["C", "2i", 0.2455, 0.5017, 0.9588], ["C", "2i", 0.27, 0.9986, 0.698], ["C", "2i", 0.3708, 0.0868, 0.6244], ["C", "2i", 0.3765, 0.501, 0.3207], ["C", "2i", 0.4342, 0.9588, 0.82], ["H", "2i", 0.0039, 0.1342, 0.6268], ["H", "2i", 0.0016, 0.0773, 0.162], ["H", "2i", 0.1188, 0.1114, 0.9639], ["H", "2i", 0.1826, 0.3871, 0.6675], ["H", "2i", 0.1647, 0.6463, 0.5292], ["H", "2i", 0.2075, 0.0121, 0.285], ["H", "2i", 0.2023, 0.3533, 0.0989], ["H", "2i", 0.277, 0.6281, 0.806], ["H", "2i", 0.2667, 0.5941, 0.3096], ["H", "2i", 0.3629, 0.7884, 0.5453], ["H", "2i", 0.3602, 0.9018, 0.8799], ["H", "2i", 0.4465, 0.507, 0.2492], ["H", "2i", 0.4946, 0.5154, 0.4102], ["H", "2i", 0.5179, 0.068, 0.8661], ["H", "2i", 0.4582, 0.123, 0.1968], ["O", "2i", 0.1298, 0.428, 0.4452], ["O", "2i", 0.2723, 0.3459, 0.3054], ["N", "2i", 0.2397, 0.7506, 0.5687], ["N", "2i", 0.4568, 0.1536, 0.5678], ["F", "2i", 0.2916, 0.635, 0.0324]], "relaxed_in": "r²SCAN+rVV10", "starting_structure": "a measured one from the Crystallography Open Database"}, "values": {"electron_mass_mₑ": 13, "electron_masses_by_direction_mₑ": {"at 17° from [110]": 6.9, "at 16° from [1−11]": 16, "at 19° from [1−1−1]": 40}, "electron_density_of_states_mass_mₑ": 12, "effective_density_of_conduction_states_at_300_K_per_cm3": 9.9e+20, "conduction_bottom_at": "zone-boundary point k = (0.5, 0, −0.5)", "distance_to_the_next_conduction_band_eV": 0.0, "hole_mass_mₑ": 17, "hole_masses_by_direction_mₑ": {"at 10° from [110]": 9.1, "along [1−10]": 17, "normal to the ab plane": "over 50"}, "hole_density_of_states_mass_mₑ": 11, "effective_density_of_valence_states_at_300_K_per_cm3": 9.2e+20, "valence_top_at": "zone-boundary point k = (0, 0.5, −0.5)", "distance_to_the_next_valence_band_eV": 0.0}, "ground_state": {"method": "r²SCAN+rVV10", "program": "dft", "energy_above_hull_meV_per_atom": 229, "magnetic_order": "none"}, "notes_on_the_results": {"notes": ["Holes, whose edge lies at the zone-boundary point k = (0, 0.5, −0.5): 9.07 mₑ at 10° from [110], 16.9 along [1−10] and 470 normal to the ab plane, with a harmonic mean of 17.5. Their density-of-states mass, with all bands and valleys, is 11.0 mₑ. At the edge's own wavevector, the next band lies 0.11 eV lower. Among the states within 0.1 eV of the edge, that vertical distance falls to zero.", "The remaining notes are on the crystal's structure and ground state.", "Its volume ends 5% smaller than in the measured structure from which it began. The calculation leaves out thermal and zero-point expansion."], "on_the_method": {"known_error": "We have no test on crystals of molecules or on bands as narrow as its electrons' and holes', whose masses depend strongly on the functional, and whose real carriers often hop as small polarons."}}, "run_times": {"this_property": ["r²SCAN+rVV10 single point with band energies, 6 runs (70 atoms, 18 k-points): from 9 s (bands at 2 k-points) to 1.8 min (bands at 320 k-points) on 16 vCPUs (Intel Xeon), summing to 4.7 min.", "BoltzTraP2, band interpolation and Boltzmann transport (70 atoms, 6 bands, 461 irreducible k-points): 4 s on 4 vCPUs (Intel Xeon).", "Together these used 76 vCPU-minutes."]}}